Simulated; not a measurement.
{"formula": "Fe2Ni", "space_group": "C2/m", "property": "magnetic ground state among collinear orders", "method": {"name": "r²SCAN", "program": "dft", "known_error": "On metals of V to Ni other than oxides and halides in our tests, it told rightly whether a magnet has a net moment or is an antiferromagnet in 82 of 96, made strong magnets' net moments 14% too large on average, and gave moments to 13 of 22 that have no magnetic order. Its competing phases and elements may have used any of our builds. Put on one zero, their energies agreed within 0.13 meV per atom in nine of ten, but about one magnetic run in fifty ended in another state."}, "notes": ["The moments are spins alone, and a site's is that within a sphere whose radius is about 0.4 of its atom's shortest bond.", "A label such as Fe1 counts that element's sites, in the structure's order.", "Moments that are too large can reverse the polarisation's sign, as they do in iron.", "r²SCAN puts the magnetic metals Cr, Fe and Co too low in energy beside many of their compounds, so one that has been made can seem unstable, most of all where that element is among its competing phases.", "In our tests r²SCAN made most magnetic metals' net moments too large, a few by over half. A weak moment can be several times too large, and even a large one may not be real."], "caution": "Some of these results are doubtful; see the notes after them.", "structure": {"cell": {"a": 8.674, "b": 2.992, "c": 5.607, "beta": 108.73}, "sites": [["Fe", "4i", 0.0029, 0, 0.2524], ["Fe", "4i", 0.3318, 0, 0.9131], ["Ni", "4i", 0.3383, 0, 0.4151]], "relaxed_in": "r²SCAN", "starting_structure": "a calculated one from the Alexandria database"}, "values": {"magnetic_order": "ferromagnetic", "kind_of_order_is_decided_in_this_method": true, "net_moment_μB_per_formula_unit": 6.38, "magnetisation_T": 2.16, "site_moments_μB": {"Fe1": 2.97, "Fe2": 2.87, "Ni": 0.85}, "spin_polarisation_at_fermi_level_percent": -55, "list_of_orders": [{"order": "parallel spins", "energy_meV_per_magnetic_atom": 0}, {"order": "spins opposed in none of the Fe1–Fe2 pairs at 2.45 Å, none of the Fe2–Fe2 pairs at 2.47 Å, none of the Fe1–Fe2 pairs at 2.50 Å and all of the Fe1–Fe1 pairs at 2.78 Å", "energy_meV_per_magnetic_atom": 67}, {"order": "spins opposed in none of the Fe1–Fe2 pairs at 2.45 Å, all of the Fe2–Fe2 pairs at 2.47 Å, none of the Fe1–Fe2 pairs at 2.50 Å and none of the Fe1–Fe1 pairs at 2.78 Å", "energy_meV_per_magnetic_atom": 136}, {"order": "spins opposed in all of the Fe1–Fe2 pairs at 2.45 Å, none of the Fe2–Fe2 pairs at 2.47 Å, none of the Fe1–Fe2 pairs at 2.50 Å and none of the Fe1–Fe1 pairs at 2.78 Å", "energy_meV_per_magnetic_atom": 162}]}, "ground_state": {"method": "r²SCAN", "program": "dft", "energy_above_hull_meV_per_atom": 38}, "notes_on_the_results": {"notes": ["By their coarse meshes of k-points, the list's energies can be several meV off.", "The polarisation is averaged over about 0.1 eV, and is negative since it favours the minority spin.", "The crystal's relaxation moved far from the starting structure.", "This is the lowest state found from 31 collinear starts. The list's distances and energies, per Fe or Ni atom, are from rougher runs with fewer k-points, on the structure relaxed from parallel spins. With the two compared states relaxed and with the full k-points, the best other state lies 64 meV per Fe or Ni atom higher. The list leaves out further states, from +151 up."]}}